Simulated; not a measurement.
{"formula": "KPHSe3", "space_group": "C2/m", "property": "Bader charges", "method": {"name": "r²SCAN+rVV10, with Bader's analysis of the density", "program": "our DFT code", "known_error": "In our tests on over 100 crystals, our DFT code's and VASP's mean charges of an element differed by 0.01 e in the median, and by about 0.3 e at most, in perchlorates, where our DFT code's match a calculation with all the electrons."}, "notes": ["Sites are numbered by element in the order of the structure's list, and are given only where an element's atoms differ by 0.05 e or more.", "A Bader charge is not an oxidation state: in a salt it's usually smaller, and in an alloy it also counts how the atoms share the space.", "Our own script averages the atoms' charges, and gives any maximum of the density on a bond between two like atoms of a non-metal or metalloid to those atoms.", "The remaining notes are on the crystal's structure and ground state.", "The gap in r²SCAN+rVV10 is typically 20 to 30% too narrow, by our tests."], "structure": {"cell": {"a": 12.381, "b": 7.344, "c": 6.916, "beta": 108.1}, "sites": [["K", "4i", 0.1966, 0, 0.6968], ["P", "4i", 0.4725, 0, 0.3277], ["H", "4g", 0, 0.265, 0], ["Se", "4i", 0.2915, 0, 0.2089], ["Se", "8j", 0.058, 0.2522, 0.2668]], "relaxed_in": "r²SCAN+rVV10", "starting_structure": "a calculated one from the Alexandria database"}, "values": {"mean_charges_e": {"K": 0.84, "P": 0.45, "H": 0.14, "Se": -0.48}, "charges_of_unlike_sites_e": {"Se1": -0.55, "Se2": -0.44}, "mean_basin_volumes_Å3": {"K": 22.5, "P": 14.9, "H": 5.0, "Se": 35.7}}, "ground_state": {"method": "r²SCAN+rVV10", "program": "our DFT code", "energy_above_hull_meV_per_atom": 13, "magnetic_order": "none"}, "run_times": {"this_property": ["Our DFT code, r²SCAN+rVV10 single point with Bader charges (12 atoms, 135 k-points): 15 s on 16 vCPUs (Intel Xeon)."]}}